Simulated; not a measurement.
{"formula": "La2FeGe2", "space_group": "C2/m", "property": "band gap", "method": {"name": "HSE06, without phonons or spin–orbit coupling", "program": "dft", "known_error": "In our tests HSE06 closed several narrow gaps, of up to 0.3 eV, and an optical one of 0.75 eV. A zero can also be false where the real crystal has a lower symmetry."}, "notes": ["The remaining notes are on the crystal's structure and ground state.", "r²SCAN puts the magnetic metals Cr, Fe and Co too low in energy beside many of their compounds, so one that has been made can seem unstable, most of all where that element is among its competing phases.", "r²SCAN can give a metal moments that are too large, or that the real one lacks, and can choose the wrong order."], "caution": "The crystal's structure or ground state is in some doubt; see the notes after the results.", "values": {"band_gap_eV": 0.0}, "structure": {"cell": {"a": 11.64, "b": 4.362, "c": 10.765, "beta": 118.99}, "sites": [["La", "4i", 0.0014, 0, 0.1666], ["La", "4i", 0.1866, 0, 0.6016], ["Fe", "4i", 0.2831, 0, 0.1326], ["Ge", "4i", 0.3296, 0, 0.9262], ["Ge", "4i", 0.4983, 0, 0.6288]], "relaxed_in": "r²SCAN", "starting_structure": "a guess, made by putting other elements into a structure that a learned potential had relaxed, and scaling its cell"}, "ground_state": {"method": "r²SCAN", "program": "dft", "energy_above_hull_meV_per_atom": 89, "band_gap_eV": 0.0, "magnetic_order": "antiferromagnetic"}, "notes_on_the_results": {"notes": ["The remaining notes are on the crystal's structure and ground state.", "In its magnetic order, a distortion strains the crystal by up to 0.3% and shifts atoms by up to 0.03 Å, which is averaged out in the structure that is given."]}, "run_times": {"this_property": ["HSE06 single point with band energies (20 atoms, 24 k-points, bands at 15 k-points, spin-polarised): 1.8 min on 32 vCPUs (AMD EPYC).", "HSE06 single point (20 atoms, 24 k-points, spin-polarised): 77 s on 32 vCPUs (AMD EPYC).", "Together these used 98 vCPU-minutes."]}}